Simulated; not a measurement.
{"material": "Ag(111) on MgSiN₂(010) (β-NaFeO₂ structure)", "family": "metal films on covalent crystals", "design": {"metal": "Ag(111)", "substrate": "MgSiN2(010)"}, "interface": "Ag(111) on MgSiN₂(010) (β-NaFeO₂ structure)", "metal_structure": "fcc", "model": "A clean film on a clean face, at 0 K. It is strained to a common cell with at least six of its atoms to a layer, and never to a smaller one or a multiple of that, even where the two lattices match, so it usually meets the face at many different sites. The work of adhesion is the work to part them, or twice the metal's surface energy if that is less. The contact angle follows from it by the Young–Dupré equation.", "method": "r²SCAN+rVV10 with PAW at 450 eV, in the DFT code. The learned potential PET-MAD searched for the face's reconstruction and the film's placing, and DFT relaxed the lowest that it found, with the ceramic's lower half held and the film's outer layers rigid. There is no dipole correction. Each material's crystal and surface energy, and an insulator's band edges, were calculated once beforehand, and aren't among this design's timed runs.", "check_against_measurements": {"summary": "This method failed its check. The work of adhesion was compared with published wetting, mostly read at second hand. Nearly all is of liquid drops, whose works were divided by 0.78, the median ratio of the liquids' measured tensions to the calculated surface energies. On 27 pairs, changes were 0.65 J/m² off, where 0.45 was allowed and predicting none gives 0.61, and the values were 0.7 J/m² too high on average, perhaps because the measured faces were oxidised. Changes of metal on one crystal were 0.44 off, against 0.70, and changes of crystal 0.92, against 0.36. The angle was not scored, and the height and the barrier are unchecked. Only six of the listed crystals were compared, and no film of Sb, Bi or a compound.", "properties": {}}, "known_limit": "The work to part is the strained film's, while the metal's surface energy is the unstrained one. The contact angle, the cap on the work of adhesion and any interface energy therefore mix the two, and may be biased where the strain changes the film's area by over 5%, as it does in this cell. The size of that bias wasn't calculated.", "work_of_adhesion_J_per_m2": 0.98, "work_to_part_J_per_m2": 0.98, "work_to_part_before_sides_relax_J_per_m2": 1.26, "work_to_part_by_PET_MAD_J_per_m2": 0.58, "given_back_as_sides_relax_J_per_m2": {"film": 0.07, "ceramic": 0.2}, "contact_angle_degrees": 102, "metal_surface_energy_J_per_m2": 1.24, "ceramic_surface_energy_mean_of_both_faces_J_per_m2": 2.35, "first_layer_above_highest_ceramic_atom_angstrom": 2.13, "first_layer_to_nearest_ceramic_atom": {"Ag–N": {"least_angstrom": 2.25, "mean_angstrom": 2.74, "film_atoms": 10, "film_atoms_near_the_least": 4, "near_means_within_angstrom": 0.35}, "Ag–Si": {"least_angstrom": 2.6, "mean_angstrom": 3.22, "film_atoms": 10, "film_atoms_near_the_least": 3, "near_means_within_angstrom": 0.35}, "Ag–Mg": {"least_angstrom": 2.66, "mean_angstrom": 3.2, "film_atoms": 10, "film_atoms_near_the_least": 3, "near_means_within_angstrom": 0.35}}, "in_the_top_angstrom_of_a_cell_of_the_bare_face": "2 N, 1 Mg and 1 Si", "area_angstrom2": 78.6, "film_principal_strains": [0.0545, 0.0366], "angle_as_laid_between_film_shortest_in_plane_bond_and_face_shortest_repeat_degrees": 0.0, "k_mesh": [5, 2, 1], "electron_barrier_with_HSE06_edges_eV": 2.97, "ceramic_HSE06_gap_on_its_mesh_eV": 5.58, "barrier_range_over_the_middle_atoms_eV": 0.26, "barrier_definition": "The bulk's HSE06 conduction edge, lined up on the electrostatic potential at the slab's middle atoms, less the slab's r²SCAN+rVV10 Fermi level. The range is the span of those atoms' line-ups. That span is between single sites of a thin, relaxed slab, and isn't the mean's error. In 173 test designs the innermost atoms alone moved the mean by at most about 0.25 eV.", "bulk_HSE06_and_r2SCAN_edges_seconds_on_16_CPUs": 57, "crystals": ["MgSiN₂ is indexed in Pna21, with a = 5.263 Å, b = 6.444 Å, c = 4.979 Å, as DFT relaxed it. It started from the Materials Project's entry mp-3677, which PET-MAD relaxed first."], "structure_relaxed_by_PET_MAD": {"cell_angstrom": [[0.0, 5.263, 0.0], [-14.936, 0.0, 0.0], [0.0, 0.0, 31.786]], "elements": ["N", "N", "N", "Si", "Si", "Si", "Mg", "Mg", "Mg", "N", "N", "N", "N", "N", "N", "Mg", "Mg", "Mg", "Si", "Si", "Si", "N", "N", "N", "N", "N", "N", "Si", "Si", "Si", "Mg", "Mg", "Mg", "N", "N", "N", "N", "N", "N", "Mg", "Mg", "Mg", "Si", "Si", "Si", "N", "N", "N", "N", "N", "N", "Si", "Si", "Si", "Mg", "Mg", "Mg", "N", "N", "N", "N", "N", "N", "Mg", "Mg", "Mg", "Si", "Si", "Si", "N", "N", "N", "N", "N", "N", "Si", "Si", "Si", "Mg", "Mg", "Mg", "N", "N", "N", "N", "N", "N", "Mg", "Mg", "Mg", "Si", "Si", "Si", "N", "N", "N", "Ag", "Ag", "Ag", "Ag", "Ag", "Ag", "Ag", "Ag", "Ag", "Ag", "Ag", "Ag", "Ag", "Ag", "Ag", "Ag", "Ag", "Ag", "Ag", "Ag", "Ag", "Ag", "Ag", "Ag", "Ag", "Ag", "Ag", "Ag", "Ag", "Ag", "Ag", "Ag", "Ag", "Ag", "Ag", "Ag", "Ag", "Ag", "Ag", "Ag"], "positions_angstrom": [[-7.94, 3.154, 5.5], [-2.961, 3.154, 5.5], [-12.918, 3.154, 5.5], [-7.386, 4.611, 5.992], [-2.408, 4.611, 5.992], [-12.365, 4.611, 5.992], [-4.986, 3.083, 5.652], [-0.007, 3.083, 5.652], [-9.965, 3.083, 5.652], [-5.761, 4.98, 5.897], [-0.783, 4.98, 5.897], [-10.74, 4.98, 5.897], [-8.246, 0.272, 7.119], [-3.268, 0.272, 7.119], [-13.225, 0.272, 7.119], [-7.518, 2.146, 7.232], [-2.54, 2.146, 7.232], [-12.497, 2.146, 7.232], [-9.979, 0.374, 7.292], [-5.001, 0.374, 7.292], [-0.022, 0.374, 7.292], [-5.424, 2.058, 7.475], [-0.446, 2.058, 7.475], [-10.403, 2.058, 7.475], [-5.425, 4.689, 8.716], [-0.446, 4.689, 8.716], [-10.403, 4.689, 8.716], [-9.954, 2.996, 8.892], [-4.976, 2.996, 8.892], [-14.933, 2.996, 8.892], [-7.534, 4.809, 8.953], [-2.556, 4.809, 8.953], [-12.513, 4.809, 8.953], [-8.224, 2.875, 9.087], [-3.245, 2.875, 9.087], [-13.203, 2.875, 9.087], [-5.738, 2.374, 10.322], [-0.759, 2.374, 10.322], [-10.716, 2.374, 10.322], [-5.038, 0.445, 10.502], [-0.06, 0.445, 10.502], [-10.017, 0.445, 10.502], [-7.467, 2.261, 10.52], [-2.489, 2.261, 10.52], [-12.446, 2.261, 10.52], [-7.914, 0.573, 10.713], [-2.935, 0.573, 10.713], [-12.893, 0.573, 10.713], [-7.916, 3.207, 11.928], [-2.929, 3.209, 11.934], [-12.89, 3.208, 11.934], [-7.472, 4.893, 12.13], [-2.485, 4.898, 12.128], [-12.445, 4.897, 12.134], [-5.038, 3.079, 12.137], [-0.062, 3.08, 12.142], [-10.028, 3.071, 12.137], [-5.744, 5.012, 12.335], [-0.758, 5.02, 12.33], [-10.716, 5.005, 12.326], [-8.234, 0.238, 13.568], [-3.248, 0.256, 13.556], [-13.197, 0.254, 13.571], [-7.545, 2.178, 13.691], [-2.544, 2.186, 13.719], [-12.515, 2.196, 13.727], [-9.967, 0.353, 13.76], [-4.974, 0.372, 13.755], [-14.923, 0.377, 13.752], [-5.426, 2.065, 13.944], [-0.434, 2.068, 13.962], [-10.403, 2.048, 13.942], [-5.409, 4.696, 15.181], [-0.432, 4.698, 15.16], [-10.433, 4.67, 15.174], [-9.991, 2.992, 15.357], [-4.986, 3.014, 15.355], [-0.002, 3.024, 15.377], [-7.496, 4.78, 15.382], [-2.52, 4.797, 15.364], [-12.535, 4.814, 15.446], [-8.254, 2.909, 15.546], [-3.266, 2.906, 15.565], [-13.214, 2.901, 15.595], [-5.762, 2.327, 16.745], [-0.782, 2.423, 16.791], [-10.732, 2.303, 16.76], [-4.926, 0.425, 16.987], [-0.162, 0.441, 16.974], [-9.983, 0.383, 16.972], [-7.414, 2.028, 16.715], [-2.457, 2.147, 16.869], [-12.417, 2.079, 16.866], [-7.961, 0.518, 17.095], [-2.852, 0.528, 17.11], [-12.992, 0.536, 17.218], [-9.645, 8.037, 19.187], [-8.03, 5.277, 19.294], [-12.589, 8.117, 19.366], [-11.102, 5.357, 19.472], [-15.493, 8.104, 19.193], [-13.943, 5.41, 19.41], [-18.463, 8.071, 19.254], [-17.076, 5.341, 19.26], [-21.44, 8.022, 19.262], [-20.027, 5.326, 19.644], [-9.54, 4.47, 21.599], [-8.073, 7.111, 21.528], [-12.562, 4.495, 21.727], [-11.04, 7.157, 21.638], [-15.533, 4.507, 21.546], [-14.071, 7.159, 21.628], [-18.426, 4.47, 21.693], [-16.991, 7.114, 21.568], [-21.594, 4.45, 21.685], [-19.99, 7.214, 21.657], [-9.557, 6.231, 23.933], [-8.063, 3.6, 23.933], [-12.544, 6.231, 23.933], [-11.05, 3.6, 23.933], [-15.531, 6.231, 23.933], [-14.038, 3.6, 23.933], [-18.518, 6.231, 23.933], [-17.025, 3.6, 23.933], [-21.506, 6.231, 23.933], [-20.012, 3.6, 23.933], [-9.557, 7.986, 26.286], [-8.063, 5.354, 26.286], [-12.544, 7.986, 26.286], [-11.05, 5.354, 26.286], [-15.531, 7.986, 26.286], [-14.038, 5.354, 26.286], [-18.518, 7.986, 26.286], [-17.025, 5.354, 26.286], [-21.506, 7.986, 26.286], [-20.012, 5.354, 26.286]]}, "structure_relaxed_by_DFT": {"cell_angstrom": [[0.0, 5.263, 0.0], [-14.936, 0.0, 0.0], [0.0, 0.0, 31.786]], "elements": ["N", "N", "N", "Si", "Si", "Si", "Mg", "Mg", "Mg", "N", "N", "N", "N", "N", "N", "Mg", "Mg", "Mg", "Si", "Si", "Si", "N", "N", "N", "N", "N", "N", "Si", "Si", "Si", "Mg", "Mg", "Mg", "N", "N", "N", "N", "N", "N", "Mg", "Mg", "Mg", "Si", "Si", "Si", "N", "N", "N", "N", "N", "N", "Si", "Si", "Si", "Mg", "Mg", "Mg", "N", "N", "N", "N", "N", "N", "Mg", "Mg", "Mg", "Si", "Si", "Si", "N", "N", "N", "N", "N", "N", "Si", "Si", "Si", "Mg", "Mg", "Mg", "N", "N", "N", "N", "N", "N", "Mg", "Mg", "Mg", "Si", "Si", "Si", "N", "N", "N", "Ag", "Ag", "Ag", "Ag", "Ag", "Ag", "Ag", "Ag", "Ag", "Ag", "Ag", "Ag", "Ag", "Ag", "Ag", "Ag", "Ag", "Ag", "Ag", "Ag", "Ag", "Ag", "Ag", "Ag", "Ag", "Ag", "Ag", "Ag", "Ag", "Ag", "Ag", "Ag", "Ag", "Ag", "Ag", "Ag", "Ag", "Ag", "Ag", "Ag"], "positions_angstrom": [[-7.94, 3.154, 5.5], [-2.961, 3.154, 5.5], [-12.918, 3.154, 5.5], [-7.386, 4.611, 5.992], [-2.408, 4.611, 5.992], [-12.365, 4.611, 5.992], [-4.986, 3.083, 5.652], [-0.007, 3.083, 5.652], [-9.965, 3.083, 5.652], [-5.761, 4.98, 5.897], [-0.783, 4.98, 5.897], [-10.74, 4.98, 5.897], [-8.246, 0.272, 7.119], [-3.268, 0.272, 7.119], [-13.225, 0.272, 7.119], [-7.518, 2.146, 7.232], [-2.54, 2.146, 7.232], [-12.497, 2.146, 7.232], [-9.979, 0.374, 7.292], [-5.001, 0.374, 7.292], [-0.022, 0.374, 7.292], [-5.424, 2.058, 7.475], [-0.446, 2.058, 7.475], [-10.403, 2.058, 7.475], [-5.425, 4.689, 8.716], [-0.446, 4.689, 8.716], [-10.403, 4.689, 8.716], [-9.954, 2.996, 8.892], [-4.976, 2.996, 8.892], [-14.933, 2.996, 8.892], [-7.534, 4.809, 8.953], [-2.556, 4.809, 8.953], [-12.513, 4.809, 8.953], [-8.224, 2.875, 9.087], [-3.245, 2.875, 9.087], [-13.203, 2.875, 9.087], [-5.738, 2.374, 10.322], [-0.759, 2.374, 10.322], [-10.716, 2.374, 10.322], [-5.038, 0.445, 10.502], [-0.06, 0.445, 10.502], [-10.017, 0.445, 10.502], [-7.467, 2.261, 10.52], [-2.489, 2.261, 10.52], [-12.446, 2.261, 10.52], [-7.914, 0.573, 10.713], [-2.935, 0.573, 10.713], [-12.893, 0.573, 10.713], [-7.919, 3.207, 11.929], [-2.93, 3.209, 11.934], [-12.895, 3.208, 11.934], [-7.473, 4.894, 12.129], [-2.486, 4.9, 12.128], [-12.448, 4.897, 12.132], [-5.036, 3.082, 12.132], [-0.064, 3.082, 12.14], [-10.027, 3.074, 12.136], [-5.742, 5.011, 12.324], [-0.758, 5.02, 12.323], [-10.718, 5.006, 12.318], [-8.236, 0.25, 13.556], [-3.249, 0.265, 13.55], [-13.202, 0.26, 13.562], [-7.542, 2.183, 13.702], [-2.548, 2.194, 13.727], [-12.52, 2.199, 13.731], [-9.97, 0.362, 13.75], [-4.978, 0.378, 13.744], [-14.93, 0.381, 13.748], [-5.425, 2.07, 13.927], [-0.437, 2.072, 13.952], [-10.411, 2.054, 13.931], [-5.425, 4.701, 15.158], [-0.454, 4.702, 15.148], [-10.444, 4.678, 15.154], [-9.996, 3.003, 15.348], [-4.995, 3.021, 15.344], [-0.012, 3.03, 15.37], [-7.505, 4.79, 15.366], [-2.538, 4.811, 15.365], [-12.53, 4.82, 15.425], [-8.261, 2.925, 15.529], [-3.273, 2.927, 15.552], [-13.221, 2.921, 15.578], [-5.779, 2.329, 16.716], [-0.792, 2.417, 16.776], [-10.737, 2.322, 16.751], [-4.968, 0.432, 16.962], [-0.15, 0.45, 16.952], [-10.001, 0.394, 16.954], [-7.441, 2.067, 16.74], [-2.474, 2.165, 16.864], [-12.425, 2.102, 16.856], [-7.977, 0.531, 17.046], [-2.899, 0.554, 17.086], [-12.995, 0.553, 17.157], [-9.596, 8.004, 19.136], [-8.004, 5.228, 19.225], [-12.55, 8.068, 19.357], [-11.05, 5.322, 19.442], [-15.458, 8.068, 19.154], [-13.89, 5.359, 19.336], [-18.478, 8.018, 19.244], [-17.061, 5.269, 19.192], [-21.435, 8.009, 19.234], [-20.01, 5.297, 19.586], [-9.511, 4.441, 21.534], [-8.061, 7.083, 21.458], [-12.543, 4.472, 21.647], [-11.024, 7.126, 21.568], [-15.511, 4.494, 21.469], [-14.059, 7.122, 21.553], [-18.41, 4.443, 21.615], [-16.977, 7.078, 21.486], [-21.57, 4.434, 21.611], [-19.979, 7.173, 21.584], [-9.544, 6.212, 23.818], [-8.05, 3.58, 23.818], [-12.531, 6.212, 23.818], [-11.038, 3.58, 23.818], [-15.518, 6.212, 23.818], [-14.025, 3.58, 23.818], [-18.506, 6.212, 23.818], [-17.012, 3.58, 23.818], [-21.493, 6.212, 23.818], [-19.999, 3.58, 23.818], [-9.544, 7.966, 26.171], [-8.05, 5.334, 26.171], [-12.531, 7.966, 26.171], [-11.038, 5.334, 26.171], [-15.518, 7.966, 26.171], [-14.025, 5.334, 26.171], [-18.506, 7.966, 26.171], [-17.012, 5.334, 26.171], [-21.493, 7.966, 26.171], [-19.999, 5.334, 26.171]]}, "run_times": ["search of a film's placings with PET-MAD (136 atoms): 78 s on 16 vCPUs (AMD EPYC).", "r²SCAN+rVV10 relaxation of a slab, 5 runs (40 to 136 atoms): 63 to 533 s each on 16 vCPUs (AMD EPYC, Intel Xeon).", "r²SCAN+rVV10 levels of a slab (136 atoms): 127 s on 16 vCPUs (AMD EPYC)."]}